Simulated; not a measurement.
{"material": "perovskite SrTiO₃ with 1 Bi for Sr and 1 Na for Sr in 8 formula units, in the lowest arrangement found, stress-free", "wanted": "its permittivity, soft modes and gap, as a capacitor's dielectric", "series": ["perovskite SrTiO₃ with 1 M for Sr and 1 Na for Sr in 8 formula units, in the lowest arrangement found, stress-free: M changes", "perovskite SrTiO₃ with 1 Bi for Sr and 1 M for Sr in 8 formula units, in the lowest arrangement found, stress-free: M changes", "perovskite SrTiO₃ with 1 Bi for Sr in 8 formula units, made neutral, in the lowest arrangement found, stress-free: what makes it neutral changes", "perovskite SrTiO₃ with n times 1 Bi for Sr and 1 Na for Sr, in the lowest arrangement found, stress-free: the share changes", "perovskite ATiO₃ with 1 Bi for A and 1 Na for A in 8 formula units, in the lowest arrangement found, stress-free: A changes", "perovskite SrMO₃ with 1 Bi for Sr and 1 Na for Sr in 8 formula units, in the lowest arrangement found, stress-free: M changes"], "method": "Plane-wave PAW DFT in VASP 6.6.1 (a patched build, r10), at 0 K and without spin, in a neutral periodic cell, Sr₆BiNaTi₈O₂₄. It has a cutoff of 600 eV, mostly the GW potentials, a correction for Pulay stress, and 8 k-points, moved a quarter of a step off Γ. The learned potential PET-MAD relaxed all 3 distinct arrangements of the added and missing atoms. It then searched for distortions from 40 shaken starts, and PBEsol relaxed its lowest 3 minima and went on from the lowest. Each functional relaxed the atoms and the lattice itself, and went on downhill wherever a vibration at Γ was unstable, alone or with a strain, whose stiffness was taken from the learned potential. So only distortions with this cell's period were tried. Force constants are by central differences: along all 117 directions in PBEsol, and along the soft and polar ones (27 in r²SCAN+rVV10 and 33 in the LDA) in the others, with PBEsol's between the rest. Optical permittivities and Born charges are by perturbation theory, which VASP doesn't have for meta-GGAs. So each permittivity that is labelled r²SCAN+rVV10 has that functional's structure and forces, but PBEsol's optical part and Born charges on that structure. For fields of 1 MV/cm, the atoms are relaxed at fixed strain under the field's forces on their zero-field Born charges, with the symmetry that the field leaves. Gaps are on a finer mesh through Γ. A hybrid's is for the r²SCAN+rVV10 structure, as PBEsol's gap there plus the hybrid's change from it on a coarse mesh. The dielectric-dependent hybrid is PBE0 with its share of exact exchange set to 1 over PBEsol's mean optical permittivity there. In r²SCAN+rVV10 the force on an atom of Na has a numerical ripple as it crosses the real-space grid. That was measured by sliding the whole crystal rigidly, at one k-point, and taken off the force constants, though some of it remains in the structure and in the values in a field. ", "definitions": "Permittivities are relative and at fixed strain, for one domain with classical ions at 0 K, and have no part from moving walls, hopping defects or carriers. a, b and c are the conventional axes of the ideal perovskite structure, as this cell deforms them. Where it shears them, values along a, b and c are along the three perpendicular directions that lie nearest to them. A mean is a third of the trace. A numerical range is for every force constant being 0.1 eV/Å² stiffer or softer, and a permittivity is given as over a value where a direction that carries a dipole is too flat to resolve. The permittivity between two fields is the change in electric displacement over the change in field, each applied to the relaxed cell. An axis's soft mode is the lowest transverse vibration that gives at least a tenth of the ions' permittivity along it, or else the one that gives most. Where several give about a tenth, a slight change in the forces can change which that is. A negative frequency is an imaginary one. A polar distortion is one that allows a polarisation which the ions on their ideal sites wouldn't, and may be only a dopant's off-centring. Shifts are from the nearest ideal sites, less the anions' mean shift. Their polarisation has no part from the electrons, and includes that of the atoms that move around a dopant or vacancy, which isn't ferroelectricity. Space groups hold within 0.012 Å, and coordinations are Hoppe's effective ones. A cell's framework is the bonds of the cations on Ti's sites, up to 1.3 times each one's mean length. The cell counts as its phase while it keeps most of the ideal framework's bonds, gains few others, and keeps roughly its shape, so it may be tilted, distorted, or rebuilt around a dopant.", "known_errors": ["Against measurements, where the first method is judged by marks that were set beforehand. In these checks alone, a cell with any polar distortion counts as having a 1/ε of 0, since none of the measured crystals is ferroelectric.", "1/ε of titanates and KTaO₃ at room temperature, in r²SCAN+rVV10, PBEsol and the LDA: 5 values are off by a mean 46%, 61% and 32%, or with signs −43%, −61% and −12% (mark 20%). That misses. Scored again afterwards, with each polar cell's own permittivity: 5 values are off by a mean 36%, 42% and 32%, or with signs −33%, −41% and −12%.", "1/ε of rutile, titanates and BaZrO₃ under 50 K, in r²SCAN+rVV10, PBEsol and the LDA: 6 values are off by a mean 32%, 49% and 31%, or with signs −27%, −49% and −2.7% (mark 20%). That misses.", "1/ε between undoped oxides or their axes, in r²SCAN+rVV10, PBEsol and the LDA: 20 changes are off by 23%, 24% and 26% of their mean size (mark 50%); the sign is right in 20, 20 and 20 of 20 (mark 80%). That passes. Scored again afterwards, with each polar cell's own permittivity: 20 changes are off by 24%, 26% and 26% of their mean size; the sign is right in 20, 19 and 20 of 20.", "1/ε with doping or alloying, in rutile, perovskites and MgO, where Al in rutile has only a sign, in r²SCAN+rVV10, PBEsol and the LDA: 7 changes are off by 132%, 122% and 136% of their mean size (mark 50%); the sign is right in 8, 5 and 7 of 10 (mark 80%). That misses. Scored again afterwards, with each polar cell's own permittivity: 7 changes are off by 62%, 72% and 63% of their mean size; the sign is right in 8, 6 and 7 of 10.", "Whether a crystal, alloy or strained film is ferroelectric when cold, in r²SCAN+rVV10, PBEsol and the LDA: it's right in 17, 15 and 17 of 19 (mark 80%). That passes.", "SrTiO₃'s permittivity between ±1 MV/cm at room temperature, from a fit that is probably extrapolated, and which of two directions in rutile a field lowers more, in r²SCAN+rVV10, PBEsol and the LDA: 1 value is off by 39%, 54% and 17%, or with signs 39%, 54% and 17% (mark 30%); the sign is right in 1, 1 and 1 of 1 (mark 100%). That misses.", "Undoped oxides' soft modes at room temperature, in r²SCAN+rVV10, PBEsol and the LDA: 11 values are off by a mean 17%, 27% and 15%, or with signs −14%, −27% and −9% (mark 15%). That misses.", "Undoped oxides' lattice constants at room temperature, in r²SCAN+rVV10, PBEsol and the LDA: 12 values are off by a mean 0.2%, 0.3% and 1.2%, or with signs −0.2%, −0.3% and −1.2% (mark 0.5%). That passes.", "Undoped oxides' optical permittivity, which for the first method is PBEsol's on its structure, in r²SCAN+rVV10, PBEsol and the LDA: 7 values are off by a mean 15%, 16% and 15%, or with signs 15%, 16% and 15% (mark 10%). That misses.", "Undoped oxides' gaps, mostly optical ones, in HSE06, the dielectric-dependent hybrid, r²SCAN+rVV10, PBEsol and the LDA: 18 values are off by a mean 8%, 6%, 29%, 42% and 40%, or with signs −2.6%, 3.0%, −29%, −42% and −40% (mark 10%); 11 changes are off by 38%, 20%, 38%, 48% and 43% of their mean size (mark 50%); the sign is right in 10, 11, 10, 9 and 10 of 11 (mark 80%). That passes.", "Undoped SrTiO₃ is slightly ferroelectric here in r²SCAN+rVV10 and PBEsol, but not in the LDA, so a change that undoes this can raise its permittivity. The real crystal isn't polar even when cold, because of its ions' quantum motion, which is left out here.", "A ferroelectric cell's permittivity is that of one frozen domain. So a dopant or strain that makes it more polar can lower it here, and yet raise it at room temperature, by bringing the Curie point nearer. No such permittivity has a check against measurements.", "A finer k-mesh moved a soft mode's force constant by up to 0.1 eV/Å² in rutile, anatase and SrTiO₃, which is about 3% of a permittivity of 100, and 30% of one of 1,000. Equivalent axes can differ by as much. Four cases were repeated whole on finer meshes, which moved their gaps by under 1%.", "In the first 63 repeats in Quantum ESPRESSO, with other potentials, PBEsol's 1/ε differed by a median 3%. Soft crystals differed more: KTaO₃'s permittivity was about 330 here and 2,500 there, and BaO's 109 and 75.", "A doped cell is one arrangement, and not an average over them. So the arrangement, and the cell's shape, can decide the sign of a change, and of a trend with the share.", "The learned potential slightly favours polar forms. Of the first 135 cells that were searched again from another seed, two ended lower, by 1 and 4 meV per formula unit. "], "doubts": ["Some of these results are doubtful; see the notes after them."], "principal_static_permittivities": {"PBEsol": [51.3, 131, 166], "LDA": [66.1, 300, 560]}, "optical_permittivity_along_a_b_c": {"PBEsol": [6.15, 6.25, 5.94], "LDA": [6.41, 6.63, 6.06]}, "along a (the most polarisable axis in PBEsol)": {"static_permittivity's_numerical_range": {"PBEsol": [134, "no upper bound"], "LDA": [260, 364]}, "permittivity_between_fields_of_±1_MV_per_cm": {"PBEsol": 294, "LDA": 204}, "polarisation_gained_in_each_field_uC_per_cm2": {"PBEsol": [42.18, 9.74], "LDA": [18.02, 18.02]}, "energy_stored_in_each_field_J_per_cm3": {"PBEsol": [5.08, 4.48], "LDA": [7.72, 7.72]}}, "soft_mode_along_a_b_c_per_cm": {"PBEsol": [25, 43, 65], "LDA": [51, 39, 61]}, "its_share_of_the_ions'_permittivity": {"PBEsol": [0.17, 0.11, 0.15], "LDA": [0.46, 0.62, 0.22]}, "the_cell's_lowest_and_highest_optical_vibration_per_cm": {"PBEsol": [25, 821]}, "gap_eV": {"PBEsol": 2.14, "LDA": 2.0, "HSE06": 3.57, "dielectric-dependent hybrid": 3.5}, "dielectric-dependent_hybrid's_share_of_exact_exchange": 0.161, "space_group": {"r²SCAN+rVV10": "P1, with a polar distortion", "PBEsol": "P1, with a polar distortion", "LDA": "Pmm2, with a polar distortion"}, "a_b_c_A": {"PBEsol": [3.883, 3.874, 3.921], "LDA": [3.843, 3.817, 3.888]}, "angles_deg": {"PBEsol": [89.9, 90.1, 90.1], "LDA": [90.0, 90.0, 90.0]}, "volume_per_formula_unit_A3": {"PBEsol": 58.98, "LDA": 57.02}, "polarisation_of_the_ions'_shifts_by_formal_charges_uC_per_cm2": {"PBEsol": 26.4, "LDA": 18.3}, "notes_on_the_results": {"doubts": ["In r²SCAN+rVV10 and PBEsol a vibration that carries a dipole is so soft that the static permittivity along a (the most polarisable axis in PBEsol) is uncertain by more than 20%.", "The functionals differ more than twofold on the static permittivity along a (the most polarisable axis in PBEsol).", "In PBEsol a field of 1 MV/cm seems to switch the cell to another polarisation or form, which may even lie slightly lower, so the permittivity between the fields includes that jump, and may not be reversible.", "In r²SCAN+rVV10, PBEsol and the LDA the cell is polar, so its permittivity may be a frozen ferroelectric's, and far from that at room temperature.", "In r²SCAN+rVV10 a vibration is so flat that the space group, and the directions of any tilts or polarisation, aren't settled."]}, "run_times": ["a search with the learned potential PET-MAD (40 atoms): 347 s on 16 vCPUs (AMD EPYC).", "PBEsol relaxation in VASP, 7 runs (40 atoms): 341 to 1,294 s each on 32 vCPUs (AMD EPYC, Intel Xeon).", "PBEsol forces on displaced atoms in VASP, 13 runs (40 atoms): 1,153 to 3,060 s each on 32 vCPUs (AMD EPYC, Intel Xeon).", "r²SCAN+rVV10 relaxation in VASP, 9 runs (40 atoms): 1,178 to 1,712 s each on 32 vCPUs (AMD EPYC, Intel Xeon).", "PBEsol permittivity and Born charges by perturbation theory in VASP, 2 runs (40 atoms): 2,059 to 3,616 s each on 32 vCPUs (Intel Xeon).", "r²SCAN+rVV10 forces on displaced atoms in VASP, 10 runs (40 atoms): 1,031 to 1,478 s each on 32 vCPUs (AMD EPYC, Intel Xeon).", "r²SCAN+rVV10 forces on a crystal that slides across the grid in VASP, 2 runs (40 atoms): 1,310 to 3,043 s each on 16 vCPUs (AMD EPYC, Intel Xeon).", "r²SCAN+rVV10 relaxation under constant forces in VASP, 11 runs (40 atoms): 570 to 1,998 s each on 32 vCPUs (AMD EPYC, Intel Xeon).", "r²SCAN+rVV10 levels on a fine mesh in VASP (40 atoms): 1,747 s on 32 vCPUs (AMD EPYC).", "PBEsol relaxation under constant forces in VASP, 2 runs (40 atoms): 605 to 1,157 s each on 32 vCPUs (AMD EPYC).", "PBEsol levels on a fine mesh in VASP, 2 runs (40 atoms): 718 to 824 s each on 32 vCPUs (AMD EPYC, Intel Xeon).", "LDA relaxation in VASP, 2 runs (40 atoms): 459 to 1,276 s each on 32 vCPUs (AMD EPYC, Intel Xeon).", "LDA forces on displaced atoms in VASP, 2 runs (40 atoms): 833 to 1,780 s each on 32 vCPUs (AMD EPYC).", "LDA permittivity and Born charges by perturbation theory in VASP (40 atoms): 1,999 s on 32 vCPUs (AMD EPYC).", "LDA relaxation under constant forces in VASP (40 atoms): 713 s on 32 vCPUs (AMD EPYC).", "LDA levels on a fine mesh in VASP (40 atoms): 584 s on 32 vCPUs (Intel Xeon).", "HSE06 single point in VASP (40 atoms): 1,125 s on 32 vCPUs (AMD EPYC).", "dielectric-dependent hybrid single point in VASP (40 atoms): 1,334 s on 32 vCPUs (AMD EPYC)."]}